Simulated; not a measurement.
{"formula": "La2SnCl2", "space_group": "P-3m1", "property": "orbital make-up of the electronic states", "method": {"name": "r²SCAN+rVV10, with Löwdin's projections of the states", "program": "our DFT code", "known_error": "In our tests on 61 crystals, our DFT code and VASP agreed within 0.05 eV on a centre and 1 point on a share nine times in ten, but another choice of orbitals often changes a share by 10 to 60% of itself, and typically moves a centre by 0.1 eV, or by 0.3 for an early metal's d and 0.7 for a metal's p."}, "notes": ["Our DFT code projects the states on free atoms' orbitals, made orthogonal by Löwdin's method, and our own script averages over energy, so counts and shares are approximate.", "A shell's centre is the mean energy of the middle 80% of its filled states, over all its element's atoms, and its marks are the means around their 10% and 90% points. Its count includes its share of the bonds, so a formally empty shell has one too.", "Energies are from the valence-band top, and states are counted down to −12 eV, or −17 for La 5d, Sn 5s, Sn 5p and Cl 3p. A shell may have gaps between its marks, so its centre is a mean and needn't be a level. Weight in a distant band can pull a mark far out, and the centre too.", "The shares of the highest filled and the lowest empty state are means over any states that are degenerate with them. Those within 0.3 eV can differ, since a flatter band nearby can outweigh that state.", "The rest of the states lies in shells that aren't named, such as most elements' outer s, or in no orbital, as between the atoms. Most metals' empty p shells aren't projected on, so their neighbours' counts and shares take in part of that weight.", "The d shell of La is wide enough to take in part of the neighbours' states, so its weight in the filled states can be too high.", "The f shell of La is empty in the free atom, so its count is mixed in from other states, and its weight in the filled states depends much on the projection.", "r²SCAN puts the empty f levels of La too low, so their share of the lowest empty states can be too high.", "These states are calculated without spin–orbit coupling, which would split Sn 5p."], "caution": "The crystal's structure or ground state is in some doubt; see the notes after the results.", "values": {"filled_shells": {"La 5d": {"electrons_per_atom": 1.7, "centre_eV": -2.55, "lower_mark_eV": -6.5, "upper_mark_eV": -0.4}, "La 4f": {"electrons_per_atom": 0.2, "centre_eV": -1.68, "lower_mark_eV": -5.6, "upper_mark_eV": -0.2}, "Sn 5s": {"electrons_per_atom": 1.4, "centre_eV": -6.23, "lower_mark_eV": -6.7, "upper_mark_eV": -5.3}, "Sn 5p": {"electrons_per_atom": 3.2, "centre_eV": -0.77, "lower_mark_eV": -1.3, "upper_mark_eV": -0.3}, "Cl 3p": {"electrons_per_atom": 5.4, "centre_eV": -5.34, "lower_mark_eV": -6.2, "upper_mark_eV": -4.7}}, "shares_within_0.3_eV_of_the_valence_band_top_percent": {"Sn 5p": 45, "La 5d": 41, "La 4f": 9, "Cl 3p": 4, "the rest": 2}, "shares_within_0.3_eV_of_the_conduction_band_bottom_percent": {"La 5d": 82, "La 4f": 8, "Cl 3p": 4, "Sn 5p": 2, "the rest": 5}, "shares_of_the_highest_filled_state_percent": {"Sn 5p": 46, "La 5d": 33, "La 4f": 14, "Cl 3p": 6, "the rest": 1}, "shares_of_the_lowest_empty_state_percent": {"La 5d": 88, "Cl 3p": 3, "La 4f": 3, "the rest": 5}}, "structure": {"cell": {"a": 4.678, "c": 8.047}, "sites": [["La", "2d", "1/3", "2/3", 0.2236], ["Sn", "1a", 0, 0, 0], ["Cl", "2d", "1/3", "2/3", 0.6177]], "relaxed_in": "r²SCAN+rVV10", "starting_structure": "a calculated one from the Alexandria database"}, "ground_state": {"method": "r²SCAN+rVV10", "program": "our DFT code", "energy_above_hull_meV_per_atom": 24, "magnetic_order": "none"}, "notes_on_the_results": {"notes": ["The remaining notes are on the crystal's structure and ground state.", "At its size, the gap in r²SCAN+rVV10 is typically 20 to 40% too narrow, by our tests, and can be under half the real one."]}, "run_times": {"this_property": ["Our DFT code, r²SCAN+rVV10 single point with density of states (5 atoms, 196 k-points, 1,372-point k-mesh for the density of states): 12 s on 16 vCPUs (Intel Xeon)."]}}